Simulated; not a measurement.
{"formula": "Pd3Cu2Au7", "space_group": "Fmmm", "property": "electric field gradients and quadrupole couplings", "method": {"name": "r²SCAN", "program": "our DFT code", "known_error": "These runs use's own PAW data, which differ from the ground state's."}, "notes": ["The gradients are for atoms at rest. Vzz is the tensor's principal value of largest size. A coupling is the size of eQVzz/h, for the isotope's tabulated quadrupole moment Q (Stone, IAEA, INDC(NDS)-0833, 2021). A site's number counts its element's sites in the structure's order.", "Spin–orbit coupling is left out, which can move the gradients at and beside Au. In our tests it moved some heavy elements' by next to nothing, and Bi's in Bi₂Se₃ by over half."], "caution": "Some of these results are doubtful; see the notes after them.", "values": {"sites": {"Pd1": {"Vzz_1e21_V_per_m2": 1.65, "asymmetry": 0.43, "isotope": "105Pd", "quadrupole_coupling_size_MHz": 26.4, "highest_NQR_line_MHz": 7.66}, "Pd2": {"Vzz_1e21_V_per_m2": -2.31, "asymmetry": 0.41, "isotope": "105Pd", "quadrupole_coupling_size_MHz": 36.9, "highest_NQR_line_MHz": 10.7}, "Cu": {"Vzz_1e21_V_per_m2": 0.74, "asymmetry": 0.13, "isotope": "63Cu", "quadrupole_coupling_size_MHz": 3.95, "highest_NQR_line_MHz": 1.98}, "Au1": {"Vzz_1e21_V_per_m2": 3.05, "asymmetry": 0.34, "Vzz_axis": "along b", "isotope": "197Au", "quadrupole_coupling_size_MHz": 40.4, "highest_NQR_line_MHz": 20.6}, "Au2": {"Vzz_1e21_V_per_m2": 2.07, "asymmetry": 0.81, "Vzz_axis": "along b", "isotope": "197Au", "quadrupole_coupling_size_MHz": 27.4, "highest_NQR_line_MHz": 15.1}, "Au3": {"Vzz_1e21_V_per_m2": -3.0, "asymmetry": 0.84, "Vzz_axis": "at 90° to its shortest bond (to Cu)", "isotope": "197Au", "quadrupole_coupling_size_MHz": 39.7, "highest_NQR_line_MHz": 22.1}}}, "structure": {"cell": {"a": 5.716, "b": 7.701, "c": 17.366}, "sites": [["Pd", "4a", 0, 0, 0], ["Pd", "8i", 0, 0, 0.3303], ["Cu", "8i", 0, 0, 0.1679], ["Au", "4b", 0, 0, 0.5], ["Au", "8f", 0.25, 0.25, 0.25], ["Au", "16j", 0.25, 0.25, 0.0871]], "relaxed_in": "r²SCAN", "starting_structure": "a calculated one from the Alexandria database"}, "ground_state": {"method": "r²SCAN", "program": "our DFT code", "energy_above_hull_meV_per_atom": 19, "magnetic_order": "none"}, "notes_on_the_results": {"notes": ["At Au1, a coarser mesh of k-points changes the gradient by 9%.", "At Au2, a coarser mesh of k-points changes the gradient by 6%.", "By Löwdin's projections in our DFT code, Au1's d orbitals hold 9.75 electrons, and dxy + dx²−y² − (dxz + dyz)/2 − dz² is +0.01, with z along the axis of Vzz; Au2's d orbitals hold 9.75 electrons, and dxy + dx²−y² − (dxz + dyz)/2 − dz² is −0.01, with z along the axis of Vzz; Au3's d orbitals hold 9.75 electrons, and dxy + dx²−y² − (dxz + dyz)/2 − dz² is +0.01, with z along the axis of Vzz. These counts move charge from anions to cations, so they compare only between sites with like neighbours, and to about 0.03 electron. A positive imbalance makes Vzz more positive, but uneven p orbitals, which aren't counted, often outweigh it.", "The gradient at Pd1 and Pd2 is what is left of large parts that cancel. In our repeats of gradients over 0.3 × 10²¹ V/m² that passed our other checks, our DFT code's and VASP's sizes differed by over a quarter at 3 of 36 sites of Pd.", "The gradient at Au1, Au2 and Au3 is less sure than the known error says. Those of linear gold(I) were 11 to 38% too small, and those of square-planar gold(III) up to 1.9 mm/s off, most of all where the measured one is near zero.", "At Pd1, Pd2 and Cu, a coarser mesh of k-points may change the gradient by up to a quarter, or by 0.04 × 10²¹ V/m² where it is small.", "Where the asymmetry is near 1, Vzz's sign and axis say little.", "The remaining notes are on the crystal's structure and ground state.", "The crystal's relaxation began in space group C2/m with 12 atoms in the primitive cell, and ended within 0.03 Å of the higher symmetry of space group Fmmm."]}, "run_times": {"this_property": ["Our DFT code, r²SCAN single point with electric field gradients (12 atoms, 1,183 k-points): 2.1 min on 16 vCPUs (Intel Xeon).", "Our DFT code, r²SCAN single point with electric field gradients on a coarser k-mesh as a check (12 atoms, 576 k-points): 2.1 min on 4 vCPUs (Intel Xeon).", "Our DFT code, r²SCAN single point (12 atoms, 576 k-points): 32 s on 16 vCPUs (AMD EPYC).", "Together these used 51 vCPU-minutes."]}}